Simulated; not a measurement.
{"formula": "ThOs2", "space_group": "Fd-3m", "property": "band gap", "method": {"name": "HSE06, without phonons or spin–orbit coupling", "program": "dft", "known_error": "In our tests HSE06 closed several narrow gaps, of up to 0.3 eV, and an optical one of 0.75 eV. A zero can also be false where the real crystal has a lower symmetry."}, "notes": ["The remaining notes are on the crystal's structure and ground state.", "A real form can lie above another if it is made at high pressure or temperature. DFT can also misrank two forms, as r²SCAN puts rutile above anatase, and hcp Co above bcc."], "caution": "The crystal's structure or ground state is in some doubt; see the notes after the results.", "structure": {"origin_choice": 2, "cell": {"a": 7.693}, "sites": [["Th", "8a", 0.125, 0.125, 0.125], ["Os", "16d", 0.5, 0.5, 0.5]], "relaxed_in": "r²SCAN", "starting_structure": "a measured one from the Crystallography Open Database"}, "values": {"band_gap_eV": 0.0, "band_gap_with_spin_orbit_eV": null}, "ground_state": {"method": "r²SCAN", "program": "dft", "energy_above_hull_meV_per_atom": 9, "band_gap_eV": 0.0, "band_gap_with_spin_orbit_eV": 0.0, "magnetic_order": "none"}, "notes_on_the_results": {"notes": ["HSE06 with spin–orbit coupling wasn't run, since so plain a metal would have no gap with it either.", "The remaining notes are on the crystal's structure and ground state.", "The crystal lies 9 meV per atom above another structure of this formula, one built by analogy with a form of ThRe₂, in space group P6_3/mmc."]}, "run_times": {"this_property": ["HSE06 single point with band energies (6 atoms, 5×5×5 k-mesh, bands at 13 k-points): 93 s on 16 vCPUs (AMD EPYC)."]}}